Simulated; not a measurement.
{"formula": "IrO2", "space_group": "P4_2/mnm", "property": "plasma frequency and Fermi velocity", "method": {"name": "r²SCAN", "program": "The DFT code and BoltzTraP2 26.3.1", "known_error": "In our tests on 28 metals, its plasma frequencies missed the measured ones by 13% in the median and were mostly too high, most of all in the magnets Fe and FeSn, at 1.7 and 2.6 times the measured."}, "notes": ["BoltzTraP2 interpolated the bands from 294 irreducible k-points. The sums over the Fermi surface are at 300 K, without spin–orbit coupling. The plasma frequency is Drude's, unscreened. All electrons are taken to have one mean free path λ, which isn't calculated. Correlations that make electrons heavier are left out."], "values": {"plasma_frequency_eV": 3.95, "rms_fermi_velocity_1e5_m_per_s": 3.7, "resistivity_times_mean_free_path_1e-16_ohm_m2": 12.0, "lowest_plasma_frequency_eV": 3.23, "highest_plasma_frequency_eV": 4.27, "resistivity_times_mean_free_path_along_best_axis_1e-16_ohm_m2": 10.7, "resistivity_times_mean_free_path_along_worst_axis_1e-16_ohm_m2": 15.5}, "structure": {"cell": {"a": 4.487, "c": 3.162}, "sites": [["Ir", "2a", 0, 0, 0], ["O", "4f", 0.3086, 0.3086, 0]], "relaxed_in": "r²SCAN", "starting_structure": "a calculated one from the Open Quantum Materials Database"}, "ground_state": {"method": "r²SCAN", "program": "dft", "energy_above_hull_meV_per_atom": 0, "magnetic_order": "none"}, "notes_on_the_results": {"notes": ["The plasma frequency is 4.27 eV in the ab plane and 3.23 along c, with a root mean square of 3.95. On their own k-mesh, these sums have 0.47 states per eV and atom at the Fermi level.", "The resistivity times λ is 10.7 × 10⁻¹⁶ Ω m² in the ab plane and 15.5 along c, with a harmonic mean of 12.0.", "The remaining notes are on the crystal's structure and ground state.", "The crystal's relaxation began in space group Pnnm with 6 atoms in the primitive cell, and ended within 0.03 Å of the higher symmetry of space group P4_2/mnm."]}, "run_times": {"this_property": ["r²SCAN single point with band energies, 3 runs (6 atoms, 648 k-points): from 8 s (bands at 125 k-points) to 11 s (bands at 320 k-points) on 4 vCPUs (AMD EPYC), summing to 28 s.", "BoltzTraP2, band interpolation and Boltzmann transport, 2 runs (6 atoms, 3 bands): 3 s (125 irreducible k-points) and 3 s (294 irreducible k-points) on 4 vCPUs (Intel Xeon).", "Together these used 2.3 vCPU-minutes."]}}